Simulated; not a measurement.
{"formula": "Hf3C2P", "space_group": "P6_3/mmc", "property": "Bader charges", "method": {"name": "r²SCAN, with Bader's analysis of the density", "program": "our DFT code", "known_error": "In our tests on over 100 crystals, our DFT code's and VASP's mean charges of an element differed by 0.01 e in the median, and by about 0.3 e at most, in perchlorates, where our DFT code's match a calculation with all the electrons."}, "notes": ["Sites are numbered by element in the order of the structure's list, and are given only where an element's atoms differ by 0.05 e or more.", "A Bader charge is not an oxidation state: in a salt it's usually smaller, and in an alloy it also counts how the atoms share the space.", "Our own script averages the atoms' charges, and gives any maximum of the density on a bond between two like atoms of a non-metal or metalloid to those atoms.", "Electrons between the atoms, as in an electride, count as an atom's unless the density has a maximum there.", "The values leave out spin–orbit coupling."], "values": {"mean_charges_e": {"Hf": 1.96, "C": -2.16, "P": -1.57}, "charges_of_unlike_sites_e": {"Hf1": 2.01, "Hf2": 1.94}, "mean_basin_volumes_Å3": {"Hf": 11.8, "C": 14.6, "P": 21.0}}, "structure": {"cell": {"a": 3.378, "c": 17.291}, "sites": [["Hf", "2a", 0, 0, 0], ["Hf", "4f", "1/3", "2/3", 0.1477], ["C", "4f", "1/3", "2/3", 0.5786], ["P", "2b", 0, 0, 0.25]], "relaxed_in": "r²SCAN", "starting_structure": "a calculated one from the Open Quantum Materials Database"}, "ground_state": {"method": "r²SCAN", "program": "our DFT code", "energy_above_hull_meV_per_atom": 1, "magnetic_order": "none"}, "run_times": {"this_property": ["Our DFT code, r²SCAN single point with Bader charges (12 atoms, 675 k-points): 33 s on 4 vCPUs (AMD EPYC)."]}}